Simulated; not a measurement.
{"formula": "CoSc7Cl12", "space_group": "R-3", "property": "refractive index and optical absorption", "method": {"name": "r²SCAN by independent particles, moved to HSE06's gap, without excitons, local fields, phonons or spin–orbit coupling", "program": "dft"}, "notes": ["The onsets share the error of HSE06's gap. In our tests on eight compounds of Cr, Fe, Co or Ni without moments, HSE06's gap was always wider than the measured one, by 0.5 to 2.3 eV, about as much as it lay above plain r²SCAN's.", "Coordinates of k are in the reciprocal axes of the conventional cell."], "caution": "Some of these results are doubtful; see the notes after them.", "structure": {"cell": {"a": 13.233, "c": 9.245}, "sites": [["Co", "3a", 0, 0, 0], ["Sc", "3b", 0, 0, 0.5], ["Sc", "18f", 0.0433, 0.1657, 0.8555], ["Cl", "18f", 0.0215, 0.5857, 0.6557], ["Cl", "18f", 0.047, 0.17, 0.338]], "relaxed_in": "r²SCAN", "starting_structure": "a calculated one from the Materials Project"}, "values": {"refractive_index_at_long_wavelengths": 2.75, "electronic_permittivity": 7.54, "refractive_index_at_589_nm": 1.98, "refractive_index_at_589_nm_by_polarisation": {"across c": 1.94, "along c": 2.05}, "birefringence_at_long_wavelengths": 0.701, "birefringence_at_589_nm": 0.116, "abbe_number": null, "onset_of_direct_absorption_at_1_per_μm_eV": 0.68, "onset_above_band_gap_eV": 0.03, "onset_of_direct_absorption_at_10_per_μm_eV": 0.79, "direct_absorption_at_589_nm_per_μm": 20, "efficiency_of_an_ideal_solar_cell_0.5_μm_thick_by_direct_absorption_percent": 14.4}, "ground_state": {"method": "r²SCAN", "program": "dft", "energy_above_hull_meV_per_atom": 0, "magnetic_order": "none"}, "notes_on_the_results": {"notes": ["The shift to HSE06's gap, of 0.41 eV, is probably set by d or f levels. It would then be false for the other transitions, and this spectrum far from the real one.", "Every transition is moved up by 0.41 eV, which makes the least direct gap 0.67 eV, as in HSE06. The band gap in HSE06 is 0.65 eV, and without phonons nothing is absorbed between the two.", "The transition across r²SCAN's least direct gap, at a point near k = (0.47, −0.04, 0.26), is forbidden or nearly so: its Kane energy 2|p|²/m is under 0.01 eV. No transition at that point up to 3.0 eV higher has a mean Kane energy of 1 eV.", "Up to 8 eV, the mean ε₂, smoothed, has 6 peaks, of which the lowest in energy and the most prominent are 7.4 at 0.9 eV, 5.0 at 2.0 eV, 7.0 at 3.5 eV and 5.2 at 4.6 eV.", "Light of 589 nm lies above the direct gap, so the index there is the real part of a complex one, which we haven't tested and which can change fast with the wavelength. The mean index doesn't rise from 656 nm to 486, where it is 2.86 and 2.34, so it has no Abbe number.", "Sunlight (AM1.5G) offers 61.1 mA/cm² above the band gap of 0.65 eV, of which a film 500 nm thick on a mirror, with no reflection at its front, absorbs 42.7. With only the radiative loss of a perfect absorber with that gap, a film's efficiency would be 14.4%. That is as uncertain as the absorption near the edge.", "The shift exceeds the gap that it corrects, so the strength of the absorption near the edge is uncertain.", "Where absorption is strong near so narrow a direct gap, a small error in that gap changes the index greatly, even at long wavelengths. So the index, the permittivity and any birefringence may be far off.", "If this gap lies between the filled and the empty d levels of Co, HSE06 may overstate it, since in pyrite it sets such levels over 1 eV farther apart than GW does (Zhang and Jiang, 2021, Front. Chem. 9, 747972). The onsets would then be too high, and the index too low.", "The remaining notes are on the crystal's structure and ground state.", "In r²SCAN, a gap as narrow as this crystal's is often half the real one, or less."], "on_the_method": {"known_error": "In our test on pyrite, in which so large a shift was set by d levels, this method put the edge of absorption over 1 eV too high."}}, "run_times": {"this_property": ["HSE06 single point with band energies, 2 runs (20 atoms, 28 k-points): 49 s (bands at 5 k-points) and 57 s (bands at 7 k-points) on 16 vCPUs (AMD EPYC).", "HSE06 single point (20 atoms, 28 k-points): 2.4 min on 16 vCPUs (AMD EPYC).", "r²SCAN single point with independent-particle optics, 2 runs (20 atoms, 80 k-points): 15 s (1 k-point for the optics, 65 empty bands) and 3.7 min (127 empty bands) on 16 vCPUs (AMD EPYC).", "Together these used 2.2 vCPU-hours."]}}